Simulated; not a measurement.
{"formula": "SnGeTe2", "space_group": "R3m", "property": "point defect", "of": {"defect": "interstitial Ge"}, "method": {"name": "r²SCAN+rVV10 supercell at one k-point, searched from several starting structures in PBEsol, corrected for its size, and set against HSE06's band edges", "program": "VASP 6.6.1, with our DFT code for the band edges and the permittivity, and pydefect 0.10.1 for the correction", "known_error": "This sort of defect wasn't checked systematically, but donors' levels deeper than 0.1 eV were 0.4 eV from measured ones on average, and anion vacancies' 0.6 eV; formation energies were 0.5 eV off for Schottky and Frenkel pairs, nearly all in halides, and a like calculation of neutral oxygen vacancies was 0.8 eV off."}, "notes": ["Charges from +4 to 0 were calculated, in a supercell of 48 atoms whose images lie 12.0 Å apart. There, at one mean-value k-point, away from Γ, VASP relaxed 18 defect structures with PBEsol, and then, with r²SCAN+rVV10, the best at each charge that the defect held. A relaxation stops, often at its first step in the second functional, once it is predicted to gain under 4 meV more in the first or 8 meV in the second, and that gain is counted. One that runs out of steps may have up to 50 meV left. The size correction (after Kumagai and Oba) uses a static permittivity of 23 to 30 by axis.", "Only its likeliest places were calculated, so a lower one may have been missed. Only the nearest neighbours are listed, so longer bonds may be left out.", "The remaining notes are on the crystal's structure and ground state.", "With spin–orbit coupling a gap in r²SCAN+rVV10 is usually too narrow, so it needn't be nearer the real one than the gap without."], "caution": "Some of these results are doubtful; see the notes after them.", "structure": {"cell": {"a": 4.184, "c": 24.708}, "sites": [["Sn", "3a", 0, 0, 0], ["Ge", "3a", 0, 0, 0.1752], ["Te", "3a", 0, 0, 0.5974], ["Te", "3a", 0, 0, 0.7841]], "relaxed_in": "r²SCAN+rVV10", "starting_structure": "a calculated one from the Alexandria database"}, "values": {"host_band_gap_eV": 0.28, "stable_charges": [0], "further_charges_may_be_stable": true, "transition_levels": [], "formation_energy_with_fermi_level_at_valence_band_top_eV": {"+2": 1.6, "+1": 1.51, "0": 0.83}, "formation_energy_with_fermi_level_in_mid_gap_eV": 0.83, "growth_for_these_energies": {"favours_the_defect": "most", "chemical_potentials_from_elements_at_0_K_eV": {"Ge": 0.0}, "in_equilibrium_with": ["the phases into which the crystal would decompose, in its place", "elemental Ge"]}, "opposite_growth": {"chemical_potentials_from_elements_at_0_K_eV": {"Ge": -0.04}, "in_equilibrium_with": ["the phases into which the crystal would decompose, in its place", "solid SnTe from the Materials Project", "solid SnGeTe₃ from Alexandria"], "adds_to_formation_energy_eV": 0.04}}, "ground_state": {"method": "r²SCAN+rVV10", "program": "our DFT code", "energy_above_hull_meV_per_atom": 63, "magnetic_order": "none"}, "notes_on_the_results": {"notes": ["Aligned by the mean electrostatic potential, HSE06's valence-band top lies 0.06 eV below r²SCAN+rVV10's, and its conduction-band bottom 0.09 eV above r²SCAN+rVV10's, whose gap is 0.13 eV with the supercell's settings. Spin–orbit coupling is left out, and may narrow that gap by up to a few tenths of an eV. Unless it is said below, a deep level stays put while those edges move, so its depth changes by that edge's shift.", "The defect is neutral at every Fermi level, with no level in the gap.", "At a charge of 0, it has 3 Sn at 2.70 to 3.05 Å and 2 Te at 2.75 Å, and one Sn atom has moved 1.5 Å away from it.", "At a charge of +2 it or the atoms near it can rearrange, but the best such structure that was found misses being stable by 0.77 eV where it comes nearest: it has 3 Te at 2.73 to 2.75 Å and 3 Sn at 2.99 to 3.06 Å.", "These energies put the crystal 63 meV per atom above its competing phases of other formulas, so it is taken as level with them, which narrows the chemical potentials' range or fixes them.", "No run was made at a negative charge, since the search stops where PBEsol shows no level of the defect's own for more electrons, so such a state isn't ruled out.", "No growth is in equilibrium with so unstable a crystal. Its own atoms' chemical potentials are on average 0.06 eV higher than those that are used, and one element's may be several times that, which would shift the formation energies, but not the levels.", "The remaining notes are on the crystal's structure and ground state.", "Another structure of this formula, one from Alexandria in space group R-3m, lies 27 meV per atom below the crystal.", "In r²SCAN+rVV10, a gap as narrow as this crystal's is often half the real one, or less."]}, "run_times": {"this_property": ["Our DFT code, r²SCAN single point, 2 runs (4 atoms): 3 s (100 k-points) and 6 s (392 k-points) on 4 vCPUs (AMD EPYC).", "Our DFT code, r²SCAN single point with band energies, 6 runs (4 atoms): from 4 s (242 k-points, bands at 9 k-points) to 9 s (242 k-points, bands at 151 k-points) on 4 vCPUs (AMD EPYC), summing to 40 s.", "Our DFT code, HSE06 single point with band energies (4 atoms, 196 k-points, bands at 7 k-points): 1.7 min on 16 vCPUs (AMD EPYC).", "Our DFT code, r²SCAN DFPT Γ-point phonons, permittivity and Born charges with their ground state (4 atoms, 242 k-points, 1,024-point k-mesh for the density and further k-points of its own for the field's response): 35 s on 16 vCPUs (AMD EPYC).", "pydefect, finite-size charge corrections, 15 runs: 2 to 3 s each on 4 vCPUs, summing to 34 s.", "Its runs, timed or not, include those on the perfect crystal, and any on an element, but not those behind its hull of competing phases."]}}